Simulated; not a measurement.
{"formula": "Sr2NH", "space_group": "Fd-3m", "property": "electric field gradients and quadrupole couplings", "method": {"name": "r²SCAN", "program": "dft", "known_error": "In our tests on 74 crystals, 83 quadrupole couplings of various elements lay typically 10% from the measured ones, and within 25% four times in five, though small ones can be far off."}, "notes": ["The gradients are for atoms at rest. Vzz is the tensor's principal value of largest size. A coupling is the size of eQVzz/h, for the isotope's tabulated quadrupole moment Q (Stone, IAEA, INDC(NDS)-0833, 2021).", "Our tests had no ²H, and no ¹⁴N in a molecule. Where water or a CH₃, NH₃ or NH₄ group turns, a measured coupling is an average, and can be far smaller.", "The remaining notes are on the crystal's structure and ground state.", "The gap in r²SCAN is typically 20 to 30% too narrow, by our tests."], "values": {"sites": {"Sr": {"Vzz_1e21_V_per_m2": 5.69, "asymmetry": 0.0, "isotope": "87Sr", "quadrupole_coupling_size_MHz": 42.0, "highest_NQR_line_MHz": 7.0}, "N": {"Vzz_1e21_V_per_m2": -0.7, "asymmetry": 0.0, "Vzz_axis": "along ⟨111⟩", "isotope": "14N", "quadrupole_coupling_size_MHz": 0.346, "highest_NQR_line_MHz": 0.26}, "H": {"Vzz_1e21_V_per_m2": -0.015, "asymmetry": 0.0, "isotope": "2H", "quadrupole_coupling_size_MHz": 0.001, "highest_NQR_line_MHz": 0.0008}}}, "structure": {"origin_choice": 2, "cell": {"a": 10.798}, "sites": [["Sr", "32e", 0.2391, 0.2391, 0.2391], ["N", "16c", 0, 0, 0], ["H", "16d", 0.5, 0.5, 0.5]], "relaxed_in": "r²SCAN", "starting_structure": "a calculated one from the Open Quantum Materials Database"}, "ground_state": {"method": "r²SCAN", "program": "dft", "energy_above_hull_meV_per_atom": 0, "magnetic_order": "none"}, "notes_on_the_results": {"notes": ["Among the atoms of N, Vzz lies along 4 different directions.", "By Löwdin's projections, N's p orbital along the axis of Vzz holds 1.41 electrons, and the two across it 1.40 each on average. These counts move charge from anions to cations, so they compare only between sites with like neighbours, and to about 0.03 electron. In our tests an imbalance of under 0.2 electron followed the gradient poorly."]}, "run_times": {"this_property": ["r²SCAN single point with electric field gradients (16 atoms, 5×5×5 k-mesh): 10 s on 4 vCPUs (Intel Xeon).", "r²SCAN single point (16 atoms, 5×5×5 k-mesh): 15 s on 4 vCPUs (Intel Xeon).", "Together these used 1.7 vCPU-minutes."]}}